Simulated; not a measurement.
{"formula": "CaCeN2", "space_group": "I4_1/amd", "property": "spin–orbit splittings at the band edges", "method": {"name": "r²SCAN with spin–orbit coupling", "program": "dft", "known_error": "In our tests on 11 semiconductors with no atom heavier than tellurium, r²SCAN's split-off energies were typically 5% under the measured ones (in Carrier and Wei, arXiv:cond-mat/0403409), while its gaps are usually too narrow, and its spin splittings have had only one test against measurement (Sakano et al., arXiv:1205.3005)."}, "notes": ["The bands, and so the gap, were made self-consistent with spin–orbit coupling, with no atom moved.", "The crystal has an inversion, which with time reversal keeps every level twofold, so no band's spins are split.", "Coordinates of k are in the reciprocal axes of the conventional cell.", "The remaining notes are on the crystal's structure and ground state.", "The gap in r²SCAN is typically 20 to 30% too narrow, by our tests."], "structure": {"origin_choice": 2, "cell": {"a": 4.967, "c": 10.132}, "sites": [["Ca", "4a", 0, 0.75, 0.125], ["Ce", "4b", 0, 0.25, 0.375], ["N", "8e", 0, 0.25, 0.1453]], "relaxed_in": "r²SCAN", "starting_structure": "a calculated one from the Alexandria database"}, "values": {"r²SCAN_gap_without_the_coupling_eV": 1.53, "r²SCAN_gap_with_the_coupling_eV": 1.44, "valence_top_at": "near k = (0, 0, 0.75)", "conduction_bottom_at": "near k = (0.37, 0, 0.96)", "valence_spin_splitting_meV": 0, "valence_spin_splitting_coefficient_α_eV_Å": 0, "conduction_spin_splitting_meV": 0, "conduction_spin_splitting_coefficient_α_eV_Å": 0}, "ground_state": {"method": "r²SCAN", "program": "dft", "energy_above_hull_meV_per_atom": 0, "magnetic_order": "none"}, "notes_on_the_results": {"notes": ["Without the coupling, neither edge is a threefold level that lies clear of the other bands, so no split-off energy is given."]}, "run_times": {"this_property": ["r²SCAN+SOC single point with band energies (8 atoms, 75 k-points, with a search for the band edges over many further k-points): 8 s on 16 vCPUs (Intel Xeon)."]}}